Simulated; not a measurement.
{"formula": "Sc4MnRu3", "space_group": "I4/mmm", "property": "magnetic ground state among collinear orders", "method": {"name": "r²SCAN", "program": "dft", "known_error": "On metals of V to Ni other than oxides and halides in our tests, it told rightly whether a magnet has a net moment or is an antiferromagnet in 82 of 96, made strong magnets' net moments 14% too large on average, and gave moments to 13 of 22 that have no magnetic order. Its competing phases and elements may have used any of our builds. Put on one zero, their energies agreed within 0.13 meV per atom in nine of ten, but about one magnetic run in fifty ended in another state."}, "notes": ["The moments are spins alone, and a site's is that within a sphere whose radius is about 0.4 of its atom's shortest bond.", "A label such as Ru2 counts that element's sites, in the structure's order.", "Plain r²SCAN's moments in the antiferromagnetic metals that we tested were about right where the measured ones are large, but 1 to 2 μB too high where those are about 2 μB or less. Plain r²SCAN also gives moments, small or large, to many metals that have no magnetic order."], "caution": "Some of these results are doubtful; see the notes after them.", "values": {"magnetic_order": "antiferromagnetic", "kind_of_order_is_decided_in_this_method": true, "net_moment_μB_per_formula_unit": 0.0, "site_moments_μB": {"Sc": [0.06, -0.06, 0.0], "Mn": [3.9, -3.9], "Ru2": [0.08, -0.08]}, "list_of_orders": [{"order": "the ground state's order (spins opposed in half of the Mn–Mn pairs at 4.57 Å and half at 7.22 Å)", "energy_meV_per_magnetic_atom": -111}, {"order": "spins opposed in none of the Mn–Mn pairs at 4.57 Å and all at 7.22 Å", "energy_meV_per_magnetic_atom": -0.2}, {"order": "parallel spins", "energy_meV_per_magnetic_atom": 0}, {"order": "spins opposed in all of the Mn–Mn pairs at 4.57 Å and half at 7.22 Å", "energy_meV_per_magnetic_atom": 14.7}]}, "structure": {"cell": {"a": 4.56, "c": 12.983}, "sites": [["Sc", "8g", 0, 0.5, 0.1307], ["Mn", "2a", 0, 0, 0], ["Ru", "2b", 0, 0, 0.5], ["Ru", "4e", 0, 0, 0.2464]], "relaxed_in": "r²SCAN", "starting_structure": "a calculated one from the Alexandria database"}, "ground_state": {"method": "r²SCAN", "program": "dft", "energy_above_hull_meV_per_atom": 0}, "notes_on_the_results": {"notes": ["By their coarse meshes of k-points, the list's energies can be several meV off.", "Spins are opposed in half of the Mn–Mn pairs at 4.56 Å and in all at 6.45 Å. The spins form alternating (101) layers, 4.3 Å apart.", "This is the lowest state found from four collinear starts. The list's distances and energies, per Mn, are from rougher runs with fewer k-points, on the structure relaxed from parallel spins. With the two compared states relaxed and with the full k-points, this state lies 111 meV per Mn below parallel spins."]}}